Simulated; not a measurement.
{"formula": "GeAsSe", "space_group": "Pnna", "property": "point defect", "of": {"defect": "Cl on Se's site"}, "method": {"name": "r²SCAN+rVV10 supercell at one k-point, searched from several starting structures in PBEsol, corrected for its size, and set against HSE06's band edges, with the energies of the states that are stable or nearly so from a larger supercell of 96 atoms", "program": "VASP 6.6.1, with our DFT code for the band edges and the permittivity, and pydefect 0.10.1 for the correction", "known_error": "Twenty donors' levels were 0.15 eV from measured ones on average, but the seven deeper than 0.1 eV were 0.4 off and the worst 1.4; formation energies were 0.5 eV off for Schottky and Frenkel pairs, nearly all in halides, and a like calculation of neutral oxygen vacancies was 0.8 eV off; those tests had no larger supercell."}, "notes": ["Charges from +1 to −1 were calculated, in a supercell of 48 atoms whose images lie 10.2 Å apart. There, at one mean-value k-point, away from Γ, VASP relaxed ten defect structures with PBEsol, and then, with r²SCAN+rVV10, the best at each charge that the defect held. A relaxation stops, often at its first step in the second functional, once it is predicted to gain under 4 meV more in the first or 8 meV in the second, and that gain is counted. One that runs out of steps may have up to 50 meV left. The size correction (after Kumagai and Oba) uses a static permittivity of 7.4 to 12.9 by axis.", "The remaining notes are on the crystal's structure and ground state.", "The gap in r²SCAN+rVV10 is typically 20 to 30% too narrow, by our tests."], "caution": "Some of these results are doubtful; see the notes after them.", "structure": {"cell": {"a": 5.085, "b": 10.188, "c": 11.907}, "sites": [["Ge", "4c", 0.25, 0, 0.2343], ["Ge", "4d", 0.7052, 0.25, 0.25], ["As", "8e", 0.0785, 0.5855, 0.8688], ["Se", "8e", 0.0716, 0.6566, 0.39]], "relaxed_in": "r²SCAN+rVV10", "starting_structure": "a measured one from the Crystallography Open Database"}, "values": {"host_band_gap_eV": 2.27, "stable_charges": [1, 0, -1], "transition_levels": [{"charges": "+1/0", "above_valence_band_eV": 1.43, "below_conduction_band_eV": 0.84}, {"charges": "0/-1", "above_valence_band_eV": 1.51, "below_conduction_band_eV": 0.76}], "formation_energy_with_fermi_level_at_valence_band_top_eV": {"+1": -0.14, "0": 1.29, "-1": 2.8}, "formation_energy_with_fermi_level_in_mid_gap_eV": 1.0, "growth_for_these_energies": {"favours_the_defect": "most", "chemical_potentials_from_elements_at_0_K_eV": {"Cl": -1.43, "Se": -0.5}, "in_equilibrium_with": ["solid GeAs₂ from the Materials Project", "solid GeAs from the Materials Project", "solid GeCl₄ from the Materials Project"]}, "unpaired_electrons": {"+1": 0, "0": 1, "-1": 0}, "capture_of_a_carrier": {"charge_before": 0, "captures": "hole", "zero_phonon_line_eV": 1.43, "relaxation_energy_eV": 0.55, "mean_phonon_energy_meV": 16, "huang_rhys_factor": 35.2, "classical_barrier_to_nonradiative_capture_eV": 0.35, "emission_peak_if_radiative_eV": 0.88, "emission_width_at_300_K_eV": 0.4}}, "ground_state": {"method": "r²SCAN+rVV10", "program": "our DFT code", "energy_above_hull_meV_per_atom": 0, "magnetic_order": "none"}, "notes_on_the_results": {"notes": ["Aligned by the mean electrostatic potential, HSE06's valence-band top lies 0.21 eV below r²SCAN+rVV10's, and its conduction-band bottom 0.25 eV above r²SCAN+rVV10's, whose gap is 1.81 eV with the supercell's settings. Unless it is said below, a deep level stays put while those edges move, so its depth changes by that edge's shift.", "With r²SCAN+rVV10, VASP also relaxed the states that are stable or nearly so in a larger supercell, of 96 atoms whose images lie 14.4 Å apart, and corrected them likewise. That changed their energies by −0.06 eV at +1, −0.09 eV at 0 and +0.01 eV at −1. The results include those changes, while the structures, the relaxation that follows a capture and any other state's energy are the first cell's. Counting from the valence-band top, the first cell alone gave (+1/−1) at 1.43 eV.", "At a charge of +1, it has 2 Ge at 2.34 to 2.45 Å, where Se had 2 Ge at 2.37 Å. At a charge of 0, with one unpaired electron and 53% of the atoms' spin on one Ge and one Cl, it has 2 Ge at 2.30 to 2.69 Å, where Se had 2 Ge at 2.37 Å, and lies 0.5 Å off the site. At a charge of −1, it has 1 Ge at 2.20 Å, where Se had 2 Ge at 2.37 Å, and one Ge atom has moved 1.6 Å away from the defect's site.", "At a charge of 0 the defect can capture a hole from the valence-band top, which frees 1.43 eV. The atoms then move, by 6.0 amu^½ Å in mass-weighted distance, and give 0.55 eV to phonons, so the emission peaks at 0.88 eV. Of that relaxation, 0.02 eV is the correction for the cell's size, mostly for the ions' polarisation beyond it. The motion and its forces are only those within the cell. By the forces that set off that motion, the phonons' mean energy is 16 meV, and so the Huang–Rhys factor is 35. That makes the band 0.22 eV wide at half its height in the cold, and 0.40 eV at 300 K. The two states' parabolas cross 0.35 eV up, which is the classical barrier to capture without light. Any error in HSE06's gap passes into these energies. Stiff modes rule the phonons' mean energy, so the Huang–Rhys factor is a lower bound. In our tests in GaN, this method's emission peaks were 0.15 to 0.9 eV too low.", "Cl₂ is taken as no richer than at 1000 K and 1 bar, and all else is at 0 K. With the Fermi level less than 0.14 eV above the valence-band top its energy is below zero, so it would form until it had pushed the Fermi level back.", "The charge 0 is stable by only 0.04 eV, which is within this method's error, so it may not be stable at all. Only the nearest neighbours are listed, so longer bonds may be left out."]}, "run_times": {"this_property": ["Our DFT code, r²SCAN single point (24 atoms, 16 k-points): 13 s on 4 vCPUs (AMD EPYC).", "Our DFT code, r²SCAN single point (24 atoms, 72 k-points): 9 s on 16 vCPUs (AMD EPYC).", "Our DFT code, r²SCAN single point with band energies, 3 runs (24 atoms, 16 k-points): from 11 s (bands at 36 k-points) to 13 s (bands at 52 k-points) on 16 vCPUs (AMD EPYC), summing to 36 s.", "Our DFT code, r²SCAN single point with band energies (24 atoms, 32 k-points, bands at 4 k-points): 28 s on 4 vCPUs (AMD EPYC).", "Our DFT code, HSE06 single point with band energies (24 atoms, 20 k-points, bands at 10 k-points): 6.6 min on 32 vCPUs (AMD EPYC).", "Our DFT code, r²SCAN DFPT Γ-point phonons, permittivity and Born charges with their ground state (24 atoms, 36 k-points, further k-points of its own for the field's response): 2.3 min on 16 vCPUs (AMD EPYC).", "pydefect, finite-size charge corrections, 13 runs: 2 to 3 s each on 4 vCPUs, summing to 30 s.", "Its runs, timed or not, include those on the perfect crystal, and any on an element, but not those behind its hull of competing phases."]}}